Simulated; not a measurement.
{"formula": "MgS", "space_group": "Fm-3m", "property": "relaxed structure and ground state", "method": {"name": "revPBE+D3", "program": "dft", "in_general": "The crystal is relaxed with density functional theory in a plane-wave PAW code, using revPBE+D3, with spin. That is revPBE, a GGA functional, with the D3(BJ) correction for dispersion forces. DFT starts from a learned potential's guess (PET-MAD or PET-OMat) where that lies near the starting structure, and from the starting structure too where the guess goes far. A few collinear magnetic orders are tried wherever a moment survives, and the relaxation keeps the starting symmetry unless such an order lowers it. All this is at 0 K, for perfectly ordered crystals, without zero-point energy, spin–orbit coupling or a Hubbard U."}, "values": {"volume_Å3_per_atom": 16.79, "density_g_per_cm3": 2.79, "formation_energy_eV_per_atom": -1.628, "band_gap_eV": 3.02, "least_direct_gap_eV": 4.24, "magnetic_order": "none"}, "structure": {"cell": {"a": 5.122}, "sites": [["Mg", "4a", 0, 0, 0], ["S", "4b", 0.5, 0.5, 0.5]], "relaxed_in": "revPBE+D3", "starting_structure": "a measured one from the Crystallography Open Database", "before_relaxation": {"space_group": "Fm-3m", "cell": {"a": 5.203}, "sites": [["Mg", "4a", 0, 0, 0], ["S", "4b", 0.5, 0.5, 0.5]]}}, "measured": ["Measured at an unlisted temperature: a = 5.203 Å (Wyckoff, Crystal Structures, volume 1, 1963; COD 9008672). The relaxed volume is 4.6% smaller."], "notes_on_the_results": {"notes": ["Relaxed MgS: space group Fm-3m, 2 atoms in the primitive cell, 16.79 Å³ per atom, 2.79 g/cm³", "Neighbours: Mg has 6 S at 2.56 Å [MgS₆ octahedron]. S has 6 Mg at 2.56 Å. The shortest Mg–Mg distance is 3.62 Å.", "Formation energy: −1.628 eV per atom, from hcp Mg (space group P6_3/mmc) and orthorhombic S₈ (space group Fddd).", "Magnetism: no moments survive from a start with parallel spins.", "Band gap (revPBE+D3): 3.02 eV, indirect, from Γ to X. The least direct gap is 4.24 eV, at Γ."]}, "run_times": {"this_calculation": ["revPBE+D3 single point, 2 runs (2 atoms): 1 s (10×10×10 k-mesh) and 3 s (6×6×6 k-mesh, spin-polarised) on 4 vCPUs (Intel Xeon).", "revPBE+D3 relaxation (2 atoms, 6×6×6 k-mesh, 5 steps): 3 s on 4 vCPUs (Intel Xeon).", "revPBE+D3 single point with band energies, 3 runs (2 atoms, 7×7×7 k-mesh): from 1 s (bands at 12 k-points) to 2 s (bands at 72 k-points) on 4 vCPUs, summing to 4 s.", "s-dftd3, D3 dispersion energies at several volumes (2 atoms): 1 s on 4 vCPUs (AMD EPYC).", "Together these used 48 vCPU-seconds."]}}